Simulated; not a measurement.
{"material": "amorphous B₂Sr₂O₅ on GaN", "family": "amorphous insulators on GaN and silicon carbide", "design": {"channel": "GaN", "host": "Sr", "guest": "B", "share": 0.5, "nitrogen": 0}, "what": "one cell of amorphous B₂Sr₂O₅", "formula": "Sr26B26O65", "method": "Quenched from the melt with the learned potential PET-MAD, which also gave the vibrations, and relaxed with its cell in r²SCAN (our DFT code). The gap with vibrations is from one snapshot, so its difference from the gap at rest is noisy. A gap is at Γ. It passes over one filled level for every 20 anions, and up to as many empty ones that are spread over fewer than ten atoms. The optical permittivity is from r²SCAN in VASP.", "check_against_measurements": {"summary": "Barriers for holes were compared with 18 photoemission values from three groups, mostly of simple oxides on GaN. A change of insulator within one group's values was 0.63 eV off, against 1.03 eV for predicting no change, but among the metal oxides alone it was hardly better than predicting no change. Barriers for electrons failed the same check (1.6 eV off, no better than no change), and oxynitrides, the interface's own dipole and the other properties are unchecked.", "properties": {"barrier for holes": {"bar": "missed, with an error in a change of 0.63 eV, where 0.5 was allowed and predicting no change gives 1.03", "least_change_taken_as_resolved": "0.65 eV"}}, "failed": {"barrier for electrons": "an error in a change of 1.63 eV, against a bar of 0.50 and 1.60 for predicting no change"}}, "known_limit": "Against 12 measured cases on GaN and SiC, ten of this method's conduction edges were within about 0.8 eV, as often high as low. MgO's was about 3 eV too low, and that of an oxide of Al and Ti 1.5 eV too high. So a change in the barrier for electrons between insulators was no better than predicting none.", "caveats": ["By our own rule, a cell is partly crystallised if its cations' strongest Bragg peak is over half a perfect crystal's. Glassy ones have 0.15 to 0.4 of it, and some lie between.", "The hybrid's gaps of these glasses can miss those of real films by about 2 eV either way. Silica's is 9.9 eV against a measured 8.9 (Afanas'ev and Stesmans, 2000), and MgO's barriers on GaN are 2.3 eV for holes and 0.1 for electrons, against a measured 1.2 and 2.8 (Supardan and colleagues, 2019)."], "quench_ps": 14.4, "partly_crystallised": false, "density_g_cm3": 3.369, "optical_permittivity_zz": 2.547, "gap_ev": {"r2scan": 3.993, "hse06": 4.94, "dielectric_dependent_pbe0": 6.934, "dielectric_dependent_pbe0_with_vibrations": 6.607}, "cations": {"B": {"anions_around": 2.885, "median_bond_angstrom": 1.363}, "Sr": {"anions_around": 6.769, "median_bond_angstrom": 2.572}}, "largest_force_left_ev_angstrom": 0.056, "structure_from_learned_potential": {"lattice_angstrom": [[12.14, 0.0, 0.0], [0.0, 12.14, 0.0], [0.0, 0.0, 12.14]], "sites_fractional": [["O", 0.6364, 0.0175, 0.278], ["O", 0.9115, 0.0088, 0.3181], ["O", 0.9814, 0.6417, 0.4863], ["O", 0.0183, 0.6749, 0.0117], ["O", 0.5721, 0.2151, 0.9901], ["O", 0.3351, 0.6863, 0.8383], ["O", 0.6888, 0.6434, 0.0742], ["Sr", 0.7837, 0.1685, 0.2792], ["Sr", 0.7739, 0.8593, 0.2954], ["Sr", 0.8745, 0.9643, 0.6091], ["O", 0.9724, 0.7034, 0.7506], ["O", 0.2423, 0.1621, 0.7126], ["O", 0.8186, 0.3628, 0.2718], ["O", 0.2496, 0.0774, 0.176], ["B", 0.6279, 0.4946, 0.4951], ["O", 0.2726, 0.0912, 0.9707], ["Sr", 0.8061, 0.6676, 0.6275], ["B", 0.2572, 0.0886, 0.0729], ["Sr", 0.4189, 0.7195, 0.3371], ["Sr", 0.7023, 0.3225, 0.6396], ["O", 0.8872, 0.4378, 0.1013], ["Sr", 0.5439, 0.7774, 0.0203], ["Sr", 0.3791, 0.3875, 0.4286], ["B", 0.8976, 0.3319, 0.7895], ["Sr", 0.6278, 0.4334, 0.2526], ["Sr", 0.115, 0.0196, 0.847], ["B", 0.9365, 0.2102, 0.4876], ["O", 0.6105, 0.2398, 0.1841], ["O", 0.0134, 0.8904, 0.723], ["B", 0.3021, 0.2317, 0.7776], ["B", 0.3181, 0.6002, 0.769], ["B", 0.8802, 0.1386, 0.7708], ["Sr", 0.2326, 0.064, 0.5197], ["O", 0.9671, 0.8348, 0.9027], ["Sr", 0.7601, 0.3082, 0.9942], ["Sr", 0.9466, 0.5489, 0.8676], ["B", 0.6741, 0.8812, 0.7753], ["O", 0.631, 0.4539, 0.0569], ["O", 0.6158, 0.7503, 0.3403], ["O", 0.2482, 0.432, 0.5875], ["Sr", 0.8671, 0.6349, 0.1673], ["O", 0.6715, 0.913, 0.1142], ["B", 0.2702, 0.429, 0.1324], ["O", 0.8216, 0.2409, 0.7846], ["O", 0.9807, 0.4736, 0.2691], ["B", 0.3145, 0.8637, 0.1243], ["O", 0.8665, 0.803, 0.4815], ["O", 0.2227, 0.8412, 0.0799], ["O", 0.4121, 0.6566, 0.1285], ["Sr", 0.4671, 0.0579, 0.9007], ["B", 0.3249, 0.8111, 0.8327], ["B", 0.241, 0.8631, 0.4017], ["B", 0.9934, 0.0491, 0.3825], ["O", 0.1001, 0.0526, 0.3545], ["O", 0.829, 0.2381, 0.4958], ["O", 0.7453, 0.5986, 0.3313], ["O", 0.2217, 0.7926, 0.3137], ["Sr", 0.1518, 0.234, 0.2915], ["O", 0.1971, 0.5095, 0.1629], ["O", 0.5468, 0.0662, 0.1085], ["B", 0.6212, 0.9952, 0.1695], ["B", 0.2358, 0.4339, 0.843], ["O", 0.0223, 0.2814, 0.4735], ["O", 0.5861, 0.5919, 0.4476], ["O", 0.321, 0.2019, 0.4015], ["O", 0.8377, 0.1397, 0.082], ["B", 0.6421, 0.5591, 0.0203], ["B", 0.5773, 0.1808, 0.0965], ["Sr", 0.4245, 0.0632, 0.2946], ["O", 0.9622, 0.7455, 0.3172], ["O", 0.6347, 0.9126, 0.8662], ["O", 0.2772, 0.5862, 0.4685], ["O", 0.5746, 0.3971, 0.4776], ["Sr", 0.8184, 0.9699, 0.9781], ["O", 0.1671, 0.8747, 0.4863], ["B", 0.2694, 0.5388, 0.5696], ["O", 0.9867, 0.1447, 0.7374], ["Sr", 0.1012, 0.3053, 0.6603], ["O", 0.9146, 0.8226, 0.0893], ["O", 0.714, 0.8464, 0.6861], ["Sr", 0.4817, 0.3844, 0.9234], ["O", 0.6484, 0.4187, 0.8096], ["O", 0.0079, 0.0529, 0.0286], ["O", 0.3309, 0.4932, 0.811], ["Sr", 0.2267, 0.6442, 0.0149], ["O", 0.3709, 0.469, 0.0843], ["Sr", 0.8904, 0.446, 0.4474], ["O", 0.5953, 0.5791, 0.9122], ["O", 0.9637, 0.0948, 0.4873], ["B", 0.6546, 0.6512, 0.371], ["O", 0.8205, 0.0465, 0.7859], ["B", 0.8978, 0.4189, 0.2133], ["O", 0.1522, 0.4875, 0.8915], ["O", 0.9178, 0.3943, 0.6996], ["O", 0.2333, 0.3214, 0.8263], ["O", 0.7235, 0.4994, 0.5538], ["O", 0.2357, 0.8501, 0.7814], ["O", 0.0068, 0.2064, 0.1557], ["B", 0.6707, 0.5261, 0.8347], ["B", 0.9684, 0.7745, 0.0039], ["Sr", 0.1338, 0.7523, 0.6256], ["B", 0.9537, 0.1328, 0.0884], ["O", 0.2866, 0.6152, 0.6616], ["B", 0.9837, 0.8068, 0.7906], ["O", 0.3393, 0.9222, 0.4067], ["O", 0.4083, 0.2272, 0.8054], ["Sr", 0.0694, 0.9119, 0.208], ["O", 0.9379, 0.3505, 0.8915], ["O", 0.4041, 0.8622, 0.8898], ["Sr", 0.1243, 0.6115, 0.3297], ["Sr", 0.0682, 0.3597, 0.0437], ["B", 0.4111, 0.5504, 0.1615], ["O", 0.4377, 0.5144, 0.2642], ["O", 0.2483, 0.3214, 0.1346], ["B", 0.9376, 0.7314, 0.428], ["O", 0.4093, 0.886, 0.1607], ["O", 0.76, 0.5833, 0.8035]]}, "structure_after_r2scan": {"lattice_angstrom": [[11.886, -0.085, -0.147], [-0.085, 12.38, -0.285], [-0.147, -0.285, 12.066]], "sites_fractional": [["O", 0.6371, 0.0115, 0.2716], ["O", 0.9213, 0.0112, 0.288], ["O", 0.9785, 0.6467, 0.4828], ["O", 0.0123, 0.6723, 0.0088], ["O", 0.5686, 0.223, 0.0082], ["O", 0.3423, 0.6901, 0.8404], ["O", 0.6938, 0.6504, 0.0739], ["Sr", 0.779, 0.1675, 0.2769], ["Sr", 0.7844, 0.8629, 0.2724], ["Sr", 0.8774, 0.9674, 0.604], ["O", 0.9757, 0.693, 0.7522], ["O", 0.2369, 0.1587, 0.7244], ["O", 0.8163, 0.3563, 0.2436], ["O", 0.2368, 0.0687, 0.1822], ["B", 0.6298, 0.5104, 0.499], ["O", 0.2708, 0.0954, 0.9802], ["Sr", 0.8004, 0.6802, 0.624], ["B", 0.2456, 0.083, 0.0796], ["Sr", 0.4465, 0.7433, 0.3123], ["Sr", 0.6946, 0.3352, 0.638], ["O", 0.9017, 0.4404, 0.0898], ["Sr", 0.5472, 0.7714, 0.996], ["Sr", 0.3654, 0.3858, 0.4219], ["B", 0.8918, 0.3215, 0.7885], ["Sr", 0.6189, 0.4261, 0.2579], ["Sr", 0.1125, 0.0159, 0.8411], ["B", 0.9091, 0.2214, 0.4783], ["O", 0.5833, 0.2307, 0.2101], ["O", 0.0026, 0.8778, 0.7216], ["B", 0.3055, 0.2301, 0.7844], ["B", 0.3199, 0.5995, 0.7746], ["B", 0.868, 0.1327, 0.7664], ["Sr", 0.254, 0.0576, 0.5316], ["O", 0.9674, 0.8297, 0.9041], ["Sr", 0.7657, 0.3089, 0.9997], ["Sr", 0.9385, 0.5402, 0.8603], ["B", 0.6734, 0.8921, 0.7618], ["O", 0.6367, 0.4611, 0.0648], ["O", 0.6464, 0.7419, 0.328], ["O", 0.2447, 0.4159, 0.6064], ["Sr", 0.8717, 0.6283, 0.1662], ["O", 0.6679, 0.9129, 0.1004], ["B", 0.2753, 0.4428, 0.1635], ["O", 0.8118, 0.2336, 0.7813], ["O", 0.9827, 0.4679, 0.2695], ["B", 0.32, 0.8618, 0.1162], ["O", 0.8715, 0.8096, 0.475], ["O", 0.2224, 0.8387, 0.0772], ["O", 0.4175, 0.6548, 0.1084], ["Sr", 0.4701, 0.059, 0.9032], ["B", 0.322, 0.811, 0.8336], ["B", 0.2623, 0.8573, 0.4077], ["B", 0.9779, 0.0529, 0.3791], ["O", 0.0896, 0.0509, 0.395], ["O", 0.8059, 0.2655, 0.483], ["O", 0.7518, 0.5767, 0.3331], ["O", 0.2382, 0.7831, 0.3195], ["Sr", 0.1448, 0.2238, 0.3096], ["O", 0.1909, 0.5153, 0.1483], ["O", 0.545, 0.0647, 0.1037], ["B", 0.6183, 0.9921, 0.1609], ["B", 0.2398, 0.4355, 0.8393], ["O", 0.0082, 0.2767, 0.4744], ["O", 0.6028, 0.6127, 0.4582], ["O", 0.3231, 0.1928, 0.4146], ["O", 0.8426, 0.1427, 0.0808], ["B", 0.6441, 0.5621, 0.0262], ["B", 0.5667, 0.1806, 0.1093], ["Sr", 0.4298, 0.0717, 0.296], ["O", 0.9697, 0.7447, 0.3146], ["O", 0.6323, 0.9134, 0.8556], ["O", 0.248, 0.5577, 0.4796], ["O", 0.5647, 0.4207, 0.4745], ["Sr", 0.8231, 0.9693, 0.9757], ["O", 0.1929, 0.8685, 0.4956], ["B", 0.2548, 0.5198, 0.5825], ["O", 0.9735, 0.1334, 0.7235], ["Sr", 0.0935, 0.2959, 0.665], ["O", 0.9203, 0.8247, 0.0929], ["O", 0.7088, 0.8585, 0.6689], ["Sr", 0.4844, 0.3857, 0.9284], ["O", 0.6617, 0.4199, 0.8214], ["O", 0.011, 0.0631, 0.0104], ["O", 0.3373, 0.4982, 0.8198], ["Sr", 0.2218, 0.6428, 0.0067], ["O", 0.3721, 0.4629, 0.0957], ["Sr", 0.8876, 0.4525, 0.4419], ["O", 0.5905, 0.575, 0.9173], ["O", 0.9062, 0.1059, 0.4587], ["B", 0.6717, 0.6466, 0.3702], ["O", 0.809, 0.0424, 0.7856], ["B", 0.9025, 0.4156, 0.2015], ["O", 0.1481, 0.4866, 0.8757], ["O", 0.9062, 0.3845, 0.7013], ["O", 0.2442, 0.3234, 0.836], ["O", 0.7271, 0.5051, 0.5604], ["O", 0.2287, 0.841, 0.7811], ["O", 0.0234, 0.2134, 0.1445], ["B", 0.6701, 0.5299, 0.8382], ["B", 0.9681, 0.7727, 0.0046], ["Sr", 0.1317, 0.7424, 0.619], ["B", 0.9613, 0.139, 0.0795], ["O", 0.2779, 0.6047, 0.6692], ["B", 0.9824, 0.7971, 0.7912], ["O", 0.3582, 0.9232, 0.4042], ["O", 0.4155, 0.2233, 0.8066], ["Sr", 0.0832, 0.8989, 0.2286], ["O", 0.9445, 0.3386, 0.8879], ["O", 0.3996, 0.8705, 0.8918], ["Sr", 0.13, 0.6066, 0.3278], ["Sr", 0.082, 0.3608, 0.0378], ["B", 0.4183, 0.5583, 0.1567], ["O", 0.4476, 0.5433, 0.2641], ["O", 0.2678, 0.3579, 0.2275], ["B", 0.9399, 0.7343, 0.4246], ["O", 0.417, 0.8849, 0.1555], ["O", 0.7484, 0.5959, 0.7989]]}, "run_times": ["r²SCAN and HSE06 on the channel's crystal in our DFT code (4 atoms): 11 s on 16 vCPUs (Intel Xeon).", "melt, quench and vibrations of the glass with PET-MAD, 6 runs (117 atoms): 2,378 to 2,568 s each on 4 vCPUs (AMD EPYC).", "r²SCAN relaxation of the glass in our DFT code, 6 runs (117 atoms): 240 to 799 s each on 16 vCPUs (AMD EPYC, Intel Xeon).", "levels of the glass in our DFT code, once with HSE06 and twice with dielectric-dependent PBE0, 6 runs (117 atoms): 255 to 711 s each on 16 vCPUs (AMD EPYC, Intel Xeon).", "melt and quench of the insulator on the channel with PET-MAD, 10 runs (294 atoms): 847 to 1,697 s each on 16 vCPUs (AMD EPYC, Intel Xeon).", "r²SCAN relaxation of the stack in our DFT code, 10 runs (384 atoms): 709 to 1,377 s each on 16 vCPUs (Intel Xeon)."]}